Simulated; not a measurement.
{"formula": "LaCuOTe", "space_group": "P4/nmm", "property": "a calculation that gave no result", "of": "the gap's shift by zero-point motion and by warming, and its slope", "method": {"name": "the gap with temperature, starting from the crystal as relaxed in r²SCAN", "program": "Our DFT code; VASP 6.6.1", "settings": {"functional": "r2SCAN"}, "in_general": "Second-order perturbation theory (Allen, Heine and Cardona, non-adiabatic) shifts the ground state's band edges by PBEsol's or r²SCAN's harmonic phonons, corrected for long polar waves. Thermal expansion comes from a learned potential, which relaxes the crystal itself, and its effect from the ground state's method. Anharmonicity, spin–orbit coupling and excitons are omitted. PBE's zero-point shifts mostly lie within 25% of measured ones (Miglio and others, 2020), and slopes are usually too gentle. A run that names no functional takes r²SCAN where the tool allows that for the crystal, and otherwise PBEsol. In our tests on 15 crystals, r²SCAN's zero-point shifts were 40% over measured ones at the median. PBEsol's shifts are ABINIT's or Quantum ESPRESSO 7.5's, with our own pseudopotentials. r²SCAN's are VASP's, from displaced supercells. Our scripts join the sums and work out α, the expansion, supercells' force constants and, outside ABINIT, the longest waves."}, "notes": ["Its times may leave out other runs that it had begun."], "structure": {"origin_choice": 2, "cell": {"a": 4.178, "c": 9.376}, "sites": [["La", "2c", 0.25, 0.25, 0.3737], ["Cu", "2a", 0.75, 0.25, 0], ["O", "2b", 0.75, 0.25, 0.5], ["Te", "2c", 0.25, 0.25, 0.8266]], "relaxed_in": "r²SCAN", "starting_structure": "a calculated one from the Materials Project"}, "notes_on_the_results": {"notes": ["It was stopped before it finished."]}, "run_times": {"this_calculation": ["Our DFT code, r²SCAN single point (8 atoms, 128 k-points): 7 s on 4 vCPUs (Intel Xeon).", "Our DFT code, r²SCAN DFPT permittivity and Born charges with their ground state (8 atoms, 128 k-points, 432-point k-mesh for the density and further k-points of its own for the field's response): 49 s on 16 vCPUs (AMD EPYC)."]}}